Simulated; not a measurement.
{"formula": "TlGaTe2", "space_group": "I4/mcm", "property": "the elastic constants, and the bulk, shear and Young's moduli, in a hybrid", "method": {"name": "small strains in a hybrid, starting from the crystal as relaxed in B3LYP", "program": "dft", "run_in": "B3LYP", "in_general": "The crystal is strained slightly along each independent direction, in the hybrid that relaxed it and its own magnetic order. Each cell's atoms are relaxed on a coarse k-mesh, and r²SCAN's change of stress on a fine one corrects for that, except in a magnetic or correlated insulator, or where a strain nearly closes r²SCAN's gap. The moduli are Hill's means at 0 K. The DFT code relaxes the crystal and each strained cell's atoms, and gives the stresses. Our own scripts combine them and fit the constants."}, "structure": {"cell": {"a": 8.943, "c": 7.062}, "sites": [["Tl", "4a", 0, 0, 0.25], ["Ga", "4b", 0, 0.5, 0.25], ["Te", "8h", 0.1599, 0.6599, 0]], "relaxed_in": "B3LYP", "starting_structure": "a measured one from the Crystallography Open Database"}, "values": {"bulk_modulus_in_GPa": null, "shear_modulus_in_GPa": null, "Young's_modulus_in_GPa": null}, "notes_on_the_results": {"notes": ["There are no elastic constants in B3LYP. The strained cells are first relaxed in r²SCAN, from the hybrid's structure. There a strain of about 1% moves atoms by up to 0.45 Å, too far for the stresses to be taken as linear in it, and one cell gains 5 meV per atom by that. So in that functional, and at that lattice, the crystal is very soft along that motion, or unstable."]}, "run_times": {"this_calculation": ["r²SCAN relaxation in a fixed cell for the elastic constants, 3 runs (8 atoms, 4×4×4 k-mesh): from 11 s (3 steps) to 16 s (4 steps) on 4 vCPUs (AMD EPYC), summing to 43 s.", "r²SCAN relaxation in a fixed cell for the elastic constants, 2 runs (8 atoms, 4×4×4 k-mesh, 8 steps): 13 to 18 s each on 16 vCPUs (AMD EPYC).", "Together these used 11 vCPU-minutes."]}}